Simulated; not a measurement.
{"formula": "TiCuGa", "space_group": "Imma", "property": "plasma frequency and Fermi velocity", "method": {"name": "r²SCAN", "program": "The DFT code and BoltzTraP2 26.3.1", "known_error": "In our tests on 28 metals, its plasma frequencies missed the measured ones by 13% in the median and were mostly too high, most of all in the magnets Fe and FeSn, at 1.7 and 2.6 times the measured."}, "notes": ["BoltzTraP2 interpolated the bands from 1000 irreducible k-points. The sums over the Fermi surface are at 300 K, without spin–orbit coupling. The plasma frequency is Drude's, unscreened. All electrons are taken to have one mean free path λ, which isn't calculated. Correlations that make electrons heavier are left out.", "These are the figures of the magnetic order that is given, and can change much with that order.", "The remaining notes are on the crystal's structure and ground state.", "r²SCAN can give a metal moments that are too large, or that the real one lacks, and can choose the wrong order."], "structure": {"cell": {"a": 4.907, "b": 5.041, "c": 6.909}, "sites": [["Ti", "4e", 0, 0.25, 0.6266], ["Cu", "4c", 0.25, 0.25, 0.25], ["Ga", "4a", 0, 0, 0]], "relaxed_in": "r²SCAN", "starting_structure": "a calculated one from the Alexandria database"}, "values": {"plasma_frequency_eV": 4.01, "rms_fermi_velocity_1e5_m_per_s": 4.31, "resistivity_times_mean_free_path_1e-16_ohm_m2": 13.9, "lowest_plasma_frequency_eV": 3.65, "highest_plasma_frequency_eV": 4.44, "resistivity_times_mean_free_path_along_best_axis_1e-16_ohm_m2": 11.8, "resistivity_times_mean_free_path_along_worst_axis_1e-16_ohm_m2": 15.6, "spin_polarisation_of_current_percent": -9}, "ground_state": {"method": "r²SCAN", "program": "dft", "energy_above_hull_meV_per_atom": 0, "magnetic_order": "ferromagnetic"}, "notes_on_the_results": {"notes": ["The plasma frequency is 4.44 eV along b, 3.90 along c and 3.65 along a, with a root mean square of 4.01.", "The resistivity times λ is 11.8 × 10⁻¹⁶ Ω m² along b, 14.9 along c and 15.6 along a, with a harmonic mean of 13.9.", "The mean plasma frequency is 2.71 eV for the majority spin and 2.96 eV for the minority spin, which add in squares. In these sums the two spins have 0.26 and 0.21 states per eV and atom, with root-mean-square velocities of 3.94 and 4.73 × 10⁵ m/s. With one relaxation time, the current's spin polarisation is 9%, in favour of the minority spin."]}, "run_times": {"this_property": ["r²SCAN single point with band energies, 5 runs (6 atoms, 1,024 k-points, spin-polarised): from 14 s (bands at 369 k-points) to 36 s (bands at 1,000 k-points) on 16 vCPUs, summing to 1.7 min.", "BoltzTraP2, band interpolation and Boltzmann transport, 3 runs (6 atoms): from 8 s (8 bands, 171 irreducible k-points) to 12 s (9 bands, 1,000 irreducible k-points) on 4 vCPUs (Intel Xeon), summing to 29 s.", "Together these used 29 vCPU-minutes."]}}